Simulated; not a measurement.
{"fragment": "Ru(cyclo[C(CHCH3)CHCHCHCH])", "formula": "RuC7H8", "face": "RuAl(100)", "about": "Part of a network of reactions for the thermal atomic layer deposition of RuAl on itself. The slab was cut from the crystal at rev-vdW-DF2's lattice (a = 2.993 Å), and is 8.8 Å thick, with its lowest 57% of atoms held and Al outermost. In rev-vdW-DF2 it had the lowest surface energy of 8 endings of 5 low-index faces that aren't polar, each in its smallest cell, at chemical potentials midway between those of the film's equilibria with its two neighbouring solids. In rev-vdW-DF2's tests of this slab with Cl, CO and an adatom, a finer k-mesh than the energies' moved an energy of adsorption by up to 0.02 eV (0.9%), a wider cell (where the site was the same) by 0.02 eV (0.9%), and more held layers by 0.02 eV (1.2%), where the percentages are of those energies' mean size.", "method": "Plane-wave PAW DFT. rev-vdW-DF2 made the structures and vibrations, from starts that learned potentials proposed, and r²SCAN+rVV10, optB88-vdW and RPBE are single points on those structures. optB88-vdW is close kin to rev-vdW-DF2, so their agreement shows little, and RPBE has no dispersion, so it binds large fragments too weakly. A star marks what is adsorbed. Each fragment is alone in its cell on a clean face, where a film that grows is crowded and rough. Energies are electronic, with no zero-point energy unless they say so. The slab is Al48Ru36, with its lowest 48 atoms held, in a cell of 1.07 nm² by 25 Å, with a dipole correction. Its k-mesh is 2×2 shifted for structures and 3×3 for energies, which are extrapolated from a Gaussian smearing of 0.2 eV. Each energy had a search for lower electronic states. rev-vdW-DF2's also tested for a magnet, and the other methods have spin only where it found one. Free molecules and solids were relaxed in rev-vdW-DF2 too, in cells and meshes of their own, and each method has one cutoff for them and the slab. Atoms count as bonded within 1.22 times the sum of their covalent radii plus 0.1 Å, and hollows of different stacking aren't told apart. Wavenumbers are with the slab held still, so by the reduced mass the stretch of a bond to one of its atoms is too low, by up to about half where that atom is much the lighter.", "search": "The learned potential PET-MAD relaxed 112 starts, which were made by docking it at random sites. It then tried 96 changes to the lowest. Another learned potential relaxed 144 more starts. DFT relaxed 5 of the proposed structures.", "known_errors": ["Against 9 binding energies of H, O and small molecules on Ru, Rh and Ir, derived from measurements, the mean absolute error was 0.33 eV (29% of the mean size) in rev-vdW-DF2, 0.49 (43%) in r²SCAN+rVV10, 0.33 (29%) in optB88-vdW and 0.29 (25%) in RPBE. In rev-vdW-DF2, all of them were too strong. RPBE's error is mostly that of NH₃ and two alkanes, which it binds too weakly or not at all. In rev-vdW-DF2, 7 differences between them of over 0.2 eV (0.61 on average) were 25% off, and 100% had the right sign. So rev-vdW-DF2 missed our pass mark (0.2 eV and 25%, with differences under 50% off and 85% right in sign). Trends between faces are barely tested. No measured case had a halogen, a precursor or a large ligand, or was on Mo or a compound.", "In all 26 whole reactions that were checked against tabulated enthalpies (of metal halides, carbonyls and RuO₄), all four methods put the way from the gaseous precursor to the film too far uphill, by a mean 1.6 to 1.9 eV a molecule (47% to 57% of the mean size). Their spread doesn't show this error, and how it's shared among the steps is unknown.", "A random 75 early fragments were searched again, about three times as hard and from another seed. In rev-vdW-DF2 that found a state over 0.1 eV lower (3% of a mean formation energy) in 6 of them, by at most 0.8 eV. The larger ones among them had had about 50 to 65 starts on PET-MAD, where later ones have 112."], "first_starts_that_became_something_else_on_PET-MAD": {"Ru([CH3][CH]1[C]2[CH][CH][CH]1[CH]2)*": 1}, "formation_energy_eV": {"reaction": "Ru(solid) + 7 CH4(g) → Ru(cyclo[C(CHCH3)CHCHCHCH])* + 10 H2(g)", "rev-vdW-DF2": 6.59, "r²SCAN+rVV10": 7.75, "optB88-vdW": 6.44, "RPBE": 8.2, "range": "1.76 eV, 24% of their mean size (1.31 eV without RPBE)", "signs": "agree"}, "in_rev-vdW-DF2": {"bonded": "Ru to 4 Al and 1 Ru; C to 1 Al", "bonds_to_the_slab_Å": {"Ru1–Al(s)": [2.4, 2.45, 2.56, 2.63], "Ru1–Ru(s)": [2.94], "C6–Al(s)": [2.14]}, "own_bonds_Å": {"C2–C6": 1.54, "Ru1–C8": 2.43, "C6–C8": 1.5, "Ru1–C9": 2.29, "C8–C9": 1.44, "Ru1–C11": 2.21, "C9–C11": 1.44, "Ru1–C13": 2.21, "C11–C13": 1.43, "Ru1–C15": 2.26, "C8–C15": 1.45, "C13–C15": 1.44}, "bader_charge_e": -2.4, "bader_charges_e": {"Ru1": -1.43, "C2": 0.02, "C6": -0.51, "C8": -0.07, "C9": -0.13, "C11": -0.1, "C13": -0.1, "C15": -0.12}, "work_function_eV": {"clean": 3.36, "with_it": 3.7}, "d_band_centre_of_the_bonded_atoms_when_clean_eV": -1.24, "largest_move_of_a_slab_atom_Å": 0.35, "wavenumbers_cm-1": "61 78 93 141 157 176 196 224 235 254 317 353 439 448 553 598 623 750 781 790 829 850 864 880 968 997 1027 1031 1038 1052 1163 1196 1259 1305 1339 1350 1361 1409 1430 1441 2878 2892 2927 2972 3088 3114 3142 3156", "poses_and_their_eV_above_it_on_the_structures_mesh": [["Ru to 4 Al and 1 Ru; C to 1 Al", 0.0], ["Ru to 4 Al and 1 Ru; C to 1 Al", 0.05], ["Ru to 4 Al and 1 Ru", 0.23]], "structure_Å": "Ru1 0.00 0.00 1.53; C2 -1.60 4.15 3.03; H3 -2.31 4.99 2.92; H4 -0.64 4.49 2.57; H5 -1.40 4.01 4.11; C6 -2.13 2.89 2.34; H7 -3.15 2.68 2.73; C8 -1.31 1.68 2.69; C9 -1.79 0.34 2.93; H10 -2.83 0.03 2.81; C11 -0.76 -0.44 3.56; H12 -0.89 -1.45 3.94; C13 0.41 0.37 3.67; H14 1.34 0.10 4.15; C15 0.09 1.65 3.08; H16 0.77 2.50 3.06; Ru(s) 0.20 -0.25 -1.39; Al(s) 2.18 0.14 0.19; Al(s) -1.86 -0.63 0.07; Al(s) 0.60 -2.20 0.22; Al(s) -0.21 1.83 -0.01; Al(s) -2.59 3.37 0.31"}, "run_times": ["a search for a fragment's poses with the learned potential PET-MAD (100 atoms): 478 s on 16 vCPUs (Intel Xeon).", "relaxations with a learned potential, and not DFT (100 atoms): 17 s on one shared H100.", "rev-vdW-DF2 relaxation of a slab, 6 runs (84 to 100 atoms): 28 to 467 s each on 16 vCPUs (AMD EPYC).", "rev-vdW-DF2 single point on a slab, with a search for lower electronic states, 3 runs (84 to 100 atoms): 19 to 520 s each on 16 vCPUs (AMD EPYC).", "r²SCAN+rVV10 single point on a slab, with a search for lower electronic states, 2 runs (84 to 100 atoms): 89 to 210 s each on 16 vCPUs (AMD EPYC).", "optB88-vdW single point on a slab, with a search for lower electronic states, 2 runs (84 to 100 atoms): 42 to 46 s each on 16 vCPUs (AMD EPYC).", "RPBE single point on a slab, with a search for lower electronic states, 2 runs (84 to 100 atoms): 21 to 35 s each on 16 vCPUs (AMD EPYC).", "rev-vdW-DF2 force constants of an adsorbate by finite differences in the DFT code, 3 runs (100 atoms): 482 to 951 s each on 16 vCPUs (AMD EPYC)."]}